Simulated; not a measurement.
{"formula": "CaPtSb", "space_group": "Pnma", "property": "shifts of the vibrations at Γ with pressure", "method": {"name": "harmonic modes at Γ, from force constants by perturbation theory in r²SCAN, in cells with 2% less and more volume, with the shape and atoms relaxed", "program": "The DFT code, with our own scripts for the modes and their slopes", "known_error": "In our only test on a metal, Sb, the slope was nearly twice the measured one, while in 14 insulators without moments, half of 62 measured slopes, all under 10 cm⁻¹ per GPa, were met within 0.4."}, "notes": ["A Grüneisen parameter is −d ln ν/d ln V, and a slope is that times the frequency over the bulk modulus, both at zero pressure and 0 K.", "In our tests, two codes' Grüneisen parameters differed by up to 0.15 for lines above 170 cm⁻¹, and mostly by up to 0.4 for those from 90 to 150, and none under 90 was compared. For a line near 90 cm⁻¹ that pressure softens fast, they were −5.9 and −4.4.", "In our tests on 20 non-magnetic metals in r²SCAN, 1.5 times the k-points along each axis changed the highest line's Grüneisen parameter by 3% or less in 18, and by 10 and 14% in the other two.", "The k-points can move a metal's low modes far: in our tests a denser mesh raised one by half in one metal, and made a large imaginary one real in another.", "The values leave out spin–orbit coupling."], "caution": "Some of these results are doubtful; see the notes after them.", "structure": {"cell": {"a": 7.367, "b": 4.6, "c": 7.903}, "sites": [["Ca", "4c", 0.0075, 0.25, 0.1982], ["Pt", "4c", 0.3037, 0.25, 0.9153], ["Sb", "4c", 0.1872, 0.25, 0.5908]], "relaxed_in": "r²SCAN", "starting_structure": "a calculated one from the Materials Project"}, "values": {"highest_mode_slope_cm-1_per_GPa": 4.7, "highest_mode_gruneisen_parameter": 1.97, "least_gruneisen_parameter_of_modes_from_50_cm-1": 0.9, "modes": [{"frequency_cm-1": 59, "symmetry": "Au", "allowed_in": "neither Raman nor infrared", "gruneisen_parameter": 1.7, "slope_cm-1_per_GPa": 1.2, "kinetic_energy_and_motion": "Pt 78%, Sb 21%"}, {"frequency_cm-1": 63, "symmetry": "B3g", "allowed_in": "Raman", "gruneisen_parameter": 1.6, "slope_cm-1_per_GPa": 1.2, "kinetic_energy_and_motion": "Pt 76%, Sb 24%"}, {"frequency_cm-1": 65, "symmetry": "B1u", "allowed_in": "infrared", "gruneisen_parameter": 2.5, "slope_cm-1_per_GPa": 1.8, "kinetic_energy_and_motion": "Pt 96%"}, {"frequency_cm-1": 65, "symmetry": "Ag", "allowed_in": "Raman", "gruneisen_parameter": 1.5, "slope_cm-1_per_GPa": 1.1, "kinetic_energy_and_motion": "Pt 75%, Sb 25%"}, {"frequency_cm-1": 67, "symmetry": "B1g", "allowed_in": "Raman", "gruneisen_parameter": 1.4, "slope_cm-1_per_GPa": 1.1, "kinetic_energy_and_motion": "Pt 75%, Sb 23%"}, {"frequency_cm-1": 74, "symmetry": "Ag", "allowed_in": "Raman", "gruneisen_parameter": 0.9, "slope_cm-1_per_GPa": 0.8, "kinetic_energy_and_motion": "Pt 75%, Sb 24%"}, {"frequency_cm-1": 77, "symmetry": "B2g", "allowed_in": "Raman", "gruneisen_parameter": 1.8, "slope_cm-1_per_GPa": 1.6, "kinetic_energy_and_motion": "Pt 93%"}, {"frequency_cm-1": 84, "symmetry": "B3u", "allowed_in": "infrared", "gruneisen_parameter": 2.8, "slope_cm-1_per_GPa": 2.7, "kinetic_energy_and_motion": "Pt 76%, Sb 22%"}, {"frequency_cm-1": 94, "symmetry": "B2g", "allowed_in": "Raman", "gruneisen_parameter": 2.2, "slope_cm-1_per_GPa": 2.4, "kinetic_energy_and_motion": "Pt 93%"}, {"frequency_cm-1": 97, "symmetry": "B1u", "allowed_in": "infrared", "gruneisen_parameter": 1.8, "slope_cm-1_per_GPa": 2.0, "kinetic_energy_and_motion": "Sb 86%; stretches Pt–Sb"}, {"frequency_cm-1": 98, "symmetry": "B3u", "allowed_in": "infrared", "gruneisen_parameter": 2.2, "slope_cm-1_per_GPa": 2.5, "kinetic_energy_and_motion": "Pt 65%, Sb 24%; stretches Pt–Sb"}, {"frequency_cm-1": 105, "symmetry": "Ag", "allowed_in": "Raman", "gruneisen_parameter": 1.6, "slope_cm-1_per_GPa": 1.9, "kinetic_energy_and_motion": "Sb 63%, Pt 21%, Ca 16%; stretches Pt–Sb"}, {"frequency_cm-1": 131, "symmetry": "B2g", "allowed_in": "Raman", "gruneisen_parameter": 1.7, "slope_cm-1_per_GPa": 2.5, "kinetic_energy_and_motion": "Sb 91%; stretches Pt–Sb"}, {"frequency_cm-1": 133, "symmetry": "B2g", "allowed_in": "Raman", "gruneisen_parameter": 1.9, "slope_cm-1_per_GPa": 2.9, "kinetic_energy_and_motion": "Sb 66%, Ca 27%; stretches Pt–Sb"}, {"frequency_cm-1": 135, "symmetry": "B1g", "allowed_in": "Raman", "gruneisen_parameter": 1.7, "slope_cm-1_per_GPa": 2.6, "kinetic_energy_and_motion": "Ca 42%, Sb 38%, Pt 20%; stretches Pt–Sb"}, {"frequency_cm-1": 136, "symmetry": "B2u", "allowed_in": "infrared", "gruneisen_parameter": 2.4, "slope_cm-1_per_GPa": 3.7, "kinetic_energy_and_motion": "Pt 43%, Ca 31%, Sb 26%; stretches Pt–Sb"}, {"frequency_cm-1": 141, "symmetry": "B1u", "allowed_in": "infrared", "gruneisen_parameter": 2.5, "slope_cm-1_per_GPa": 4.0, "kinetic_energy_and_motion": "Pt 42%, Sb 35%, Ca 22%; stretches Pt–Sb"}, {"frequency_cm-1": 145, "symmetry": "B3u", "allowed_in": "infrared", "gruneisen_parameter": 2.3, "slope_cm-1_per_GPa": 3.8, "kinetic_energy_and_motion": "Sb 51%, Ca 46%"}, {"frequency_cm-1": 149, "symmetry": "Ag", "allowed_in": "Raman", "gruneisen_parameter": 2.6, "slope_cm-1_per_GPa": 4.5, "kinetic_energy_and_motion": "Ca 77%, Sb 17%"}, {"frequency_cm-1": 156, "symmetry": "B3g", "allowed_in": "Raman", "gruneisen_parameter": 2.1, "slope_cm-1_per_GPa": 3.7, "kinetic_energy_and_motion": "Sb 57%, Ca 26%, Pt 17%; stretches Pt–Sb"}, {"frequency_cm-1": 158, "symmetry": "B3u", "allowed_in": "infrared", "gruneisen_parameter": 2.1, "slope_cm-1_per_GPa": 3.8, "kinetic_energy_and_motion": "Ca 60%, Sb 38%"}, {"frequency_cm-1": 160, "symmetry": "Ag", "allowed_in": "Raman", "gruneisen_parameter": 2.2, "slope_cm-1_per_GPa": 4.0, "kinetic_energy_and_motion": "Sb 55%, Ca 23%, Pt 22%; stretches Pt–Sb"}, {"frequency_cm-1": 160, "symmetry": "Au", "allowed_in": "neither Raman nor infrared", "gruneisen_parameter": 2.1, "slope_cm-1_per_GPa": 3.7, "kinetic_energy_and_motion": "Ca 47%, Sb 37%, Pt 16%; stretches Pt–Sb"}, {"frequency_cm-1": 173, "symmetry": "Au", "allowed_in": "neither Raman nor infrared", "gruneisen_parameter": 1.82, "slope_cm-1_per_GPa": 3.6, "kinetic_energy_and_motion": "Ca 52%, Sb 42%; stretches Pt–Sb"}, {"frequency_cm-1": 183, "symmetry": "B1u", "allowed_in": "infrared", "gruneisen_parameter": 1.97, "slope_cm-1_per_GPa": 4.1, "kinetic_energy_and_motion": "Ca 61%, Sb 37%"}, {"frequency_cm-1": 183, "symmetry": "B3g", "allowed_in": "Raman", "gruneisen_parameter": 1.64, "slope_cm-1_per_GPa": 3.4, "kinetic_energy_and_motion": "Ca 74%, Sb 19%"}, {"frequency_cm-1": 185, "symmetry": "B3u", "allowed_in": "infrared", "gruneisen_parameter": 1.78, "slope_cm-1_per_GPa": 3.7, "kinetic_energy_and_motion": "Ca 69%, Sb 30%"}, {"frequency_cm-1": 193, "symmetry": "B2g", "allowed_in": "Raman", "gruneisen_parameter": 1.47, "slope_cm-1_per_GPa": 3.2, "kinetic_energy_and_motion": "Ca 91%"}, {"frequency_cm-1": 194, "symmetry": "B2u", "allowed_in": "infrared", "gruneisen_parameter": 1.73, "slope_cm-1_per_GPa": 3.8, "kinetic_energy_and_motion": "Ca 58%, Sb 40%"}, {"frequency_cm-1": 198, "symmetry": "Ag", "allowed_in": "Raman", "gruneisen_parameter": 1.75, "slope_cm-1_per_GPa": 3.9, "kinetic_energy_and_motion": "Ca 82%, Sb 16%"}, {"frequency_cm-1": 209, "symmetry": "B1u", "allowed_in": "infrared", "gruneisen_parameter": 1.8, "slope_cm-1_per_GPa": 4.2, "kinetic_energy_and_motion": "Ca 96%"}, {"frequency_cm-1": 210, "symmetry": "B1g", "allowed_in": "Raman", "gruneisen_parameter": 1.81, "slope_cm-1_per_GPa": 4.3, "kinetic_energy_and_motion": "Ca 56%, Sb 39%; stretches Pt–Sb"}, {"frequency_cm-1": 214, "symmetry": "B2g", "allowed_in": "Raman", "gruneisen_parameter": 1.97, "slope_cm-1_per_GPa": 4.7, "kinetic_energy_and_motion": "Ca 73%, Sb 26%"}], "bulk_modulus_GPa": 89, "percent_change_of_axes_for_1_percent_of_volume": {"a": 0.52, "b": 0.26, "c": 0.22}}, "ground_state": {"method": "r²SCAN", "program": "dft", "energy_above_hull_meV_per_atom": 0, "magnetic_order": "none"}, "notes_on_the_results": {"notes": ["If it's really a metal, free electrons largely hide the infrared lines.", "A separate calculation of its harmonic spectrum, by frozen waves, found no imaginary mode at its own wavevectors.", "The remaining notes are on the crystal's structure and ground state.", "Learned potentials relaxed some other structures of this formula and put them higher, and DFT didn't calculate them, so one may still be lower."]}, "run_times": {"this_property": ["r²SCAN relaxation in a fixed cell, 6 runs (12 atoms, 320 k-points): from 16 s (3 steps) to 32 s (1 step) on 16 vCPUs (AMD EPYC), summing to 2.3 min.", "r²SCAN DFPT Γ-point phonons with their ground state, 3 runs (12 atoms, 320 k-points): 12 to 18 min each on 16 vCPUs (AMD EPYC), summing to 47 min.", "Together these used 13 vCPU-hours."]}}